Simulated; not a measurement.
{"kind": "a ferroelectric domain wall in a random alloy", "material": "Al₀.₆₆₇Mg₀.₁₆₇Ti₀.₁₆₇N", "phase": "wurtzite (P6₃mc), whose non-polar parent has flat hexagonal layers. That phase is assumed, and needn't be the stable one, nor switch in practice", "condition": "on its own relaxed lattice", "wall": "180° wall on (10-10), the zigzag inversion boundary IDB*", "method": "Plane-wave PAW DFT at 0 K, with no applied field and no zero-point energy, in the DFT code, whose builds are named with the runs below. The main method is r²SCAN+rVV10, on whose forces the structures were relaxed. The periodic cell has 216 sites and two walls, and is 25 Å long. It holds one random arrangement (number 1), with the guests spread evenly over the planes, and its lattice is the single domain's, relaxed in the host's shape. The wall's energy is the mean of four walls, from two cells in which the domains have changed places, so that the alloy's local preference for either domain cancels. One wall was then put at four places, 2.8 Å apart, which climbing elastic bands join, with the wall held flat, so that all the rows of atoms in one plane reverse together. A wall that moves row by row meets lower barriers. The learned potential PET-MAD proposed starts and steps. It relaxed 6 shaken copies of each single domain, 11 of each place of the wall and several starting paths for each band, and DFT tried the lowest. A copy of a single domain in which a row had reversed wasn't counted, though in a rich alloy one can be lower. The values in r²SCAN, PBEsol, LDA and HSE06 are single points on the main method's structures, stretched as each one's lattice of the pure host is, which tend to agree better than separate relaxations would. In a rich alloy the pure host's stretch leaves the other methods under stress. The DFT code's energies are on a shifted 2×2×1 k-mesh, at a cutoff of 540 eV (510 in HSE06). Its search for lower electronic states was on for each of those points, which were closed shells, without spin.", "numerical_checks": "One arrangement in a small cell is only a sample. Along one series of AlScN the wall's energy strayed from a smooth trend by up to about 20%. Barriers hold only for the cell that is named, since in AlN eight lone defects' effects on one changed by 100% of their mean size, on average, in a cell of twice the area.", "series": ["The 180° wall on (10-10), the zigzag inversion boundary IDB*, in AlN alloyed with Mg and Ti in the ratio 1:1, in arrangement 1, changing the share of its Al that is replaced", "The 180° wall on (10-10), the zigzag inversion boundary IDB*, in AlN with about 33% of its Al replaced, in arrangement 1, changing the guests"], "lab_check": "No measured barrier or binding energy was found, nor any directly measured wall energy, so those are unchecked. The main method met five of six marks on walls' structure and gap, which were set beforehand. At GaN's (10-10) wall one domain's Ga layers lie 7.5 pm along c from the other's N layers, against a measured 8 ± 1 (7% less), and the wall expands by 4.7 pm, against 0 ± 4, which is the miss (1.7% of the planes' spacing; Labat et al., doi:10.1021/acsnano.5b03857). That plane is lower than (11-20), as is seen. The gap there is unchanged within 0.4%, where luminescence suggests a fall of 0.55% (arXiv:1607.04036). That met its mark only barely, so small changes of a gap shouldn't be trusted. In GaN with 31% Sc, the steps between facing columns are 2% larger for the metals, and 15% smaller for N, than those imaged in a film that its authors modelled at that share (arXiv:2312.08645).", "wall_energy_mJ_per_m2": {"r²SCAN+rVV10": 193, "r²SCAN": 184, "PBEsol": 184, "LDA": 194, "HSE06": 182}, "mean_barrier_of_the_three_steps_in_both_directions_mJ_per_m2": {"r²SCAN+rVV10": 375, "r²SCAN": 376, "PBEsol": 342, "LDA": 356, "HSE06": 373}, "agreement": "The methods agree on the sign of the wall's energy, and span 6% of the largest value. The methods agree on the sign of the mean barrier to one step of the wall, and span 9% of the largest value.", "frame": "The wall lies in the xy plane, with the domain A above it and B below, and a step moves it upwards, so that B grows. From the non-polar parent, A's cations are shifted against its anions towards +x, and B's towards −x, and at a 90° wall both towards +z as well. A row is a line of atoms along x.", "steps": [{"band": 1, "cations_in_the_rows_that_reverse": {"Al": 8, "Mg": 2, "Ti": 2}, "barrier_upwards_and_downwards_eV": {"r²SCAN+rVV10": [2.3, 2.503], "r²SCAN": [2.306, 2.512], "PBEsol": [2.116, 2.31], "LDA": [2.161, 2.354], "HSE06": [2.293, 2.503]}}, {"band": 2, "cations_in_the_rows_that_reverse": {"Al": 8, "Mg": 2, "Ti": 2}, "barrier_upwards_and_downwards_eV": {"r²SCAN+rVV10": [2.257, 2.188], "r²SCAN": [2.275, 2.204], "PBEsol": [2.107, 2.041], "LDA": [2.144, 2.086], "HSE06": [2.266, 2.192]}}, {"band": 3, "cations_in_the_rows_that_reverse": {"Al": 8, "Mg": 2, "Ti": 2}, "barrier_upwards_and_downwards_eV": {"r²SCAN+rVV10": [2.246, 1.909], "r²SCAN": [2.251, 1.906], "PBEsol": [2.031, 1.69], "LDA": [2.084, 1.748], "HSE06": [2.208, 1.844]}}], "in_r²SCAN+rVV10": {"lattice_Å": {"a": 3.189, "c": 4.987}, "shift_between_the_domains_as_a_share_of_the_pure_host's": 0.943, "wall's_area_in_the_cell_Å2": 95.4, "pure_host's_wall_energy_mJ_per_m2": 257, "bonds_and_charges": {"about": "An ion's neighbours are the counter-ions within 1.27 times the mean of its three shortest bonds.", "in_a_single_domain": {"Al": {"ions_by_number_of_neighbours": {"4": 72}, "shortest_mean_longest_bond_Å": [1.796, 1.9, 2.009], "least_and_most_Bader_charge": [2.49, 2.5]}, "N": {"least_and_most_Bader_charge": [-2.5, -1.71]}, "Mg": {"ions_by_number_of_neighbours": {"4": 18}, "shortest_mean_longest_bond_Å": [1.978, 2.049, 2.168], "least_and_most_Bader_charge": [1.69, 1.7]}, "Ti": {"ions_by_number_of_neighbours": {"4": 18}, "shortest_mean_longest_bond_Å": [1.804, 1.927, 2.019], "least_and_most_Bader_charge": [2.02, 2.06]}}, "within_2.9_Å_of_the_walls": {"Al": {"ions_by_number_of_neighbours": {"4": 32}, "shortest_mean_longest_bond_Å": [1.783, 1.895, 2.001], "least_and_most_Bader_charge": [2.49, 2.51]}, "N": {"least_and_most_Bader_charge": [-2.5, -1.78]}, "Mg": {"ions_by_number_of_neighbours": {"4": 8}, "shortest_mean_longest_bond_Å": [1.976, 2.053, 2.234], "least_and_most_Bader_charge": [1.69, 1.7]}, "Ti": {"ions_by_number_of_neighbours": {"4": 8}, "shortest_mean_longest_bond_Å": [1.812, 1.922, 2.02], "least_and_most_Bader_charge": [2.02, 2.04]}}}}, "gap_on_the_k-mesh,_which_misses_Γ,_in_a_single_domain_and_with_the_walls_eV": {"r²SCAN+rVV10": [1.97, 2.05], "HSE06": [2.89, 2.99]}, "structure_in_r²SCAN+rVV10": {"about": "The atoms within 2.9 Å of the plane where the domains were joined, in Å.", "cell": [[9.975, 0.0, 0.0], [0.0, 9.566, 0.0], [-0.027, 1.584, 24.913]], "atoms": ["Al -0.340 6.304 -1.835", "N 2.821 6.490 -1.808", "Al -0.270 -0.058 -1.872", "N 2.594 -0.086 -1.866", "Al -0.344 3.243 -1.870", "N 2.798 3.101 -1.924", "Al 4.631 6.323 -1.823", "N 7.689 6.326 -1.871", "Mg 4.643 -0.013 -1.806", "N 7.735 0.019 -1.838", "Al 4.667 3.162 -1.844", "N 7.718 3.167 -1.887", "Al 2.101 7.910 -0.972", "N 0.112 7.923 -0.897", "Ti 2.141 1.567 -1.024", "N 0.217 1.587 -1.127", "Mg 2.203 4.796 -0.953", "N 0.040 4.769 -0.881", "Ti 7.232 7.926 -0.933", "N 5.360 7.846 -0.908", "Al 7.161 1.639 -0.953", "N 5.291 1.661 -0.931", "Al 7.168 4.719 -0.983", "N 5.247 4.758 -0.996", "Al 0.293 7.948 0.993", "N 2.227 7.940 0.952", "Mg 0.148 1.597 0.948", "N 2.287 1.475 0.870", "Al 0.354 4.751 0.973", "N 2.188 4.870 1.032", "Al 5.289 7.944 0.979", "N 7.245 7.981 1.036", "Al 5.348 1.639 0.929", "N 7.347 1.573 0.947", "Al 5.233 4.723 0.908", "N 7.230 4.749 0.927", "Ti 2.783 9.566 1.836", "N -0.279 9.425 1.940", "Mg 2.811 3.194 1.872", "N -0.278 3.294 1.940", "Al 2.809 6.338 1.833", "N -0.312 6.375 1.880", "Al 7.860 9.597 1.861", "N 4.781 9.560 1.830", "Al 7.830 3.173 1.889", "N 4.829 3.165 1.735", "Ti 7.773 6.303 1.848", "N 4.757 6.367 1.817"]}, "run_times": ["r²SCAN+rVV10 relaxation of the unit cell, with starts or steps proposed by the learned potential PET-MAD, and its Berry phases (4 atoms): 26 s on 8 vCPUs (AMD EPYC).", "r²SCAN+rVV10 relaxations and elastic bands of a clean wall in the DFT code, with starts or steps proposed by the learned potential PET-MAD (36 atoms): 259 s on 8 vCPUs (AMD EPYC).", "r²SCAN+rVV10 single points, with a search for lower electronic states (36 atoms): 39 s on 8 vCPUs (AMD EPYC).", "r²SCAN+rVV10 relaxations of the alloy's two single domains, in the DFT code, with starts or steps proposed by the learned potential PET-MAD (216 atoms): 433 s on 16 vCPUs (AMD EPYC).", "r²SCAN+rVV10 relaxations of the alloy with the wall at one place, in the DFT code, with starts or steps proposed by the learned potential PET-MAD, 5 runs (216 atoms): 303 to 402 s each on 16 vCPUs (AMD EPYC).", "r²SCAN+rVV10 elastic bands of one step of the wall, in the DFT code, with starts or steps proposed by the learned potential PET-MAD, 3 runs (216 atoms): 1,857 to 2,832 s each on 16 vCPUs (AMD EPYC).", "r²SCAN+rVV10 single points, with a search for lower electronic states (216 atoms): 1,926 s on 16 vCPUs (AMD EPYC).", "r²SCAN relaxation of the unit cell, with starts or steps proposed by the learned potential PET-MAD, and its Berry phases (4 atoms): 22 s on 8 vCPUs (AMD EPYC).", "r²SCAN single points, with a search for lower electronic states (216 atoms): 1,514 s on 16 vCPUs (AMD EPYC).", "PBEsol relaxation of the unit cell, with starts or steps proposed by the learned potential PET-MAD, and its Berry phases (4 atoms): 20 s on 8 vCPUs (AMD EPYC).", "PBEsol single points, with a search for lower electronic states (216 atoms): 389 s on 16 vCPUs (AMD EPYC).", "LDA relaxation of the unit cell, with starts or steps proposed by the learned potential PET-MAD, and its Berry phases (4 atoms): 17 s on 8 vCPUs (AMD EPYC).", "LDA single points, with a search for lower electronic states (216 atoms): 379 s on 16 vCPUs (AMD EPYC).", "HSE06 relaxation of the unit cell, with starts or steps proposed by the learned potential PET-MAD (4 atoms): 19 s on 8 vCPUs (AMD EPYC).", "HSE06 single points, with a search for lower electronic states (216 atoms): 164 s on one H200."]}